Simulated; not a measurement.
{"formula": "ScGe2TaO8", "space_group": "I-4m2", "property": "infrared spectrum", "method": {"name": "r²SCAN, from the harmonic vibrations at Γ and the Born charges", "program": "dft", "known_error": "In our tests of r²SCAN on 200 measured infrared and Raman lines of 41 crystals, half of the frequencies were within 1.6% and nine in ten within 7%, soft ones worst, but no intensity was compared with a measurement."}, "notes": ["By symmetry, the optical modes are 4A1 + 2B1, seen in Raman spectra alone; 7B2 + 9E, seen in both Raman and infrared spectra; and 2A2, seen in neither.", "Only a few kinds of bond are examined in naming a mode's motion, so it may also stretch others.", "The lines are at their harmonic, transverse frequencies. Stability away from Γ wasn't calculated. Intensities are areas, averaged over directions and for a mole of the formula as it's written. A relative one has the largest as 100, and is null where symmetry forbids the line. Brackets give the direction of the field that is absorbed. Only the main shares of the kinetic energy are given.", "The values leave out spin–orbit coupling.", "The remaining notes are on the crystal's structure and ground state.", "In a wide-gap oxide of Ti, V, Nb, Ta, Mo or W, the gap in r²SCAN is typically 0 to 15% below the measured edge of absorption, by our tests."], "values": {"infrared_active_lines": 16, "strongest_line_cm-1": 712, "its_intensity_km_per_mol": 4473, "total_intensity_km_per_mol": 11742, "highest_polar_longitudinal_frequency_cm-1": 913, "lines": [{"frequency_cm-1": 110, "symmetry": "A2", "relative_intensity": null, "raman_active": false, "kinetic_energy": "O 100%", "motion": "turns GeO₄ groups"}, {"frequency_cm-1": 156, "symmetry": "E (⊥ c)", "relative_intensity": 0, "raman_active": true, "kinetic_energy": "Ge 62%, Ta 16%", "motion": "shifts GeO₄ groups"}, {"frequency_cm-1": 180, "symmetry": "B2 (∥ c)", "relative_intensity": 0, "raman_active": true, "kinetic_energy": "Ta 44%, Sc 43%"}, {"frequency_cm-1": 186, "symmetry": "E (⊥ c)", "relative_intensity": 1, "raman_active": true, "kinetic_energy": "O 86%", "motion": "turns GeO₄ groups"}, {"frequency_cm-1": 208, "symmetry": "B1", "relative_intensity": null, "raman_active": true, "kinetic_energy": "O 100%", "motion": "bends GeO₄ groups"}, {"frequency_cm-1": 231, "symmetry": "A2", "relative_intensity": null, "raman_active": false, "kinetic_energy": "O 100%", "motion": "turns GeO₄ groups"}, {"frequency_cm-1": 238, "symmetry": "E (⊥ c)", "relative_intensity": 66, "raman_active": true, "kinetic_energy": "O 70%, Ta 25%"}, {"frequency_cm-1": 267, "symmetry": "E (⊥ c)", "relative_intensity": 0, "raman_active": true, "kinetic_energy": "Ge 53%, O 27%"}, {"frequency_cm-1": 269, "symmetry": "B2 (∥ c)", "relative_intensity": 33, "raman_active": true, "kinetic_energy": "O 45%, Sc 30%, Ta 16%", "motion": "stretches Sc–O and Ta–O"}, {"frequency_cm-1": 312, "symmetry": "B2 (∥ c)", "relative_intensity": 1, "raman_active": true, "kinetic_energy": "Ge 66%, O 25%", "motion": "shifts GeO₄ groups"}, {"frequency_cm-1": 340, "symmetry": "E (⊥ c)", "relative_intensity": 8, "raman_active": true, "kinetic_energy": "Sc 63%, Ge 16%", "motion": "stretches Sc–O"}, {"frequency_cm-1": 369, "symmetry": "E (⊥ c)", "relative_intensity": 5, "raman_active": true, "kinetic_energy": "O 99%", "motion": "turns GeO₄ groups"}, {"frequency_cm-1": 377, "symmetry": "A1", "relative_intensity": null, "raman_active": true, "kinetic_energy": "O 100%", "motion": "bends GeO₄ groups"}, {"frequency_cm-1": 380, "symmetry": "B1", "relative_intensity": null, "raman_active": true, "kinetic_energy": "O 100%", "motion": "bends GeO₄ groups"}, {"frequency_cm-1": 437, "symmetry": "E (⊥ c)", "relative_intensity": 0, "raman_active": true, "kinetic_energy": "O 89%", "motion": "bends GeO₄ groups"}, {"frequency_cm-1": 437, "symmetry": "B2 (∥ c)", "relative_intensity": 14, "raman_active": true, "kinetic_energy": "Ge 49%, O 40%", "motion": "bends GeO₄ groups"}, {"frequency_cm-1": 537, "symmetry": "B2 (∥ c)", "relative_intensity": 4, "raman_active": true, "kinetic_energy": "O 85%", "motion": "bends GeO₄ groups"}, {"frequency_cm-1": 538, "symmetry": "A1", "relative_intensity": null, "raman_active": true, "kinetic_energy": "O 100%", "motion": "bends GeO₄ groups"}, {"frequency_cm-1": 712, "symmetry": "E (⊥ c)", "relative_intensity": 100, "raman_active": true, "kinetic_energy": "O 87%", "motion": "stretches Ge–O antisymmetrically"}, {"frequency_cm-1": 797, "symmetry": "E (⊥ c)", "relative_intensity": 3, "raman_active": true, "kinetic_energy": "O 91%", "motion": "stretches Ge–O antisymmetrically"}, {"frequency_cm-1": 819, "symmetry": "B2 (∥ c)", "relative_intensity": 27, "raman_active": true, "kinetic_energy": "O 87%", "motion": "stretches Ge–O antisymmetrically"}, {"frequency_cm-1": 885, "symmetry": "A1", "relative_intensity": null, "raman_active": true, "kinetic_energy": "O 100%", "motion": "stretches Ge–O symmetrically"}, {"frequency_cm-1": 899, "symmetry": "B2 (∥ c)", "relative_intensity": 1, "raman_active": true, "kinetic_energy": "O 89%", "motion": "stretches Ge–O antisymmetrically"}, {"frequency_cm-1": 938, "symmetry": "A1", "relative_intensity": null, "raman_active": true, "kinetic_energy": "O 100%", "motion": "stretches Ge–O symmetrically"}]}, "structure": {"cell": {"a": 6.572, "c": 6.209}, "sites": [["Sc", "2a", 0, 0, 0], ["Ge", "2b", 0, 0, 0.5], ["Ge", "2c", 0, 0.5, 0.25], ["Ta", "2d", 0, 0.5, 0.75], ["O", "8i", 0.1965, 0, 0.3125], ["O", "8i", 0.3163, 0, 0.9526]], "relaxed_in": "r²SCAN", "starting_structure": "a calculated one from the Alexandria database"}, "ground_state": {"method": "r²SCAN", "program": "dft", "energy_above_hull_meV_per_atom": 76, "magnetic_order": "none"}, "notes_on_the_results": {"notes": ["The Born charges, as means over directions and each element's atoms, are 4.11 for Sc, 3.71 for Ge, 6.38 for Ta and −2.24 for O. A line's dipole needn't follow from the mean Born charges, since their principal values run from 2.81 to 4.67 for Ge and from −4.05 to −1.12 for O."]}, "run_times": {"this_property": ["r²SCAN DFPT Γ-point phonons, permittivity and Born charges with their ground state (12 atoms, 4×4×4 k-mesh, further k-points of its own for the field's response): 39 s on 16 vCPUs (Intel Xeon)."]}}